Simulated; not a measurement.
{"formula": "Ca4PdO6", "space_group": "R-3c", "property": "core-level shift in X-ray photoemission", "of": {"line": "Pd 3d", "reference": "palladium, in space group 225"}, "method": {"name": "r²SCAN without spin–orbit coupling, with a core electron taken out of one atom in a supercell of 44 atoms, and the valence electrons relaxed (ΔSCF). Our own script subtracts the reference crystal's result", "program": "VASP 6.6.1, with our DFT code and pydefect 0.10.1 for a charged supercell's images", "known_error": "In our tests on 16 lines of oxides with a gap, 11 shifts were 0.4 to 1.5 eV above the measured ones, by 1.1 on average, and the others, which were Ti's and those of the narrow-gap Bi₂O₂Se, were up to 0.8 below them."}, "notes": ["The hole leaves the supercell charged. The screening part includes a correction of +0.54 eV for its periodic images, with the electrons' permittivity of 4.6 to 4.9 that our DFT code gives in r²SCAN.", "Counted from the valence band's top, as the known error's measurements of such crystals are too, a shift tells as much of that top as of the atom's charge. Counted from the Fermi level, as most spectra are, the line would lie higher by up to that top's real distance from the conduction band. The top is r²SCAN's, whose error differs between kinds of state, so a small shift between two crystals with unlike tops may be the functional's.", "A positive shift is a higher binding energy than the reference's. The initial-state part is from the level's depth in the ground state, and the screening part is positive where the hole is screened less well than in the reference. Satellites, vibrations and surfaces are left out.", "The level's depth is from the crystal's own cell, and the screening part from two runs of the supercell with the same settings, with the hole and without. There the hole's atom is a species of its own, and the others may have softer PAW files.", "The reference was calculated at its measured structure.", "The remaining notes are on the crystal's structure and ground state.", "In our tests on compounds of Rh, Ir, Pd, Pt or Au with oxygen or a halogen, the gap in r²SCAN was typically 30 to 50% narrower than HSE06's, which may itself be too wide."], "structure": {"cell": {"a": 9.28, "c": 11.182}, "sites": [["Ca", "6a", 0, 0, 0.25], ["Ca", "18e", 0.3662, 0, 0.25], ["Pd", "6b", 0, 0, 0], ["O", "36f", 0.0331, 0.1917, 0.3957]], "relaxed_in": "r²SCAN", "starting_structure": "a calculated one from the Materials Project"}, "values": {"binding_energy_from_the_valence_band_top_eV": 338.25, "binding_energy_shift_eV": 3.17, "initial_state_part_eV": 1.57, "screening_part_eV": 1.6, "counted_from": "the valence band's top", "reference_counted_from": "the Fermi level"}, "ground_state": {"method": "r²SCAN", "program": "our DFT code", "energy_above_hull_meV_per_atom": 0, "magnetic_order": "none"}, "run_times": {"this_property": ["Our DFT code, r²SCAN DFPT permittivity and Born charges with their ground state (22 atoms, 80 k-points, 80-point k-mesh for the density and further k-points of its own for the field's response): 22 s on 16 vCPUs (AMD EPYC).", "pydefect, image-charge correction: 1 s on 4 vCPUs (Intel Xeon).", "Its runs, timed or not, include those on its reference."]}}